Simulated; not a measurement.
{"formula": "Y3Sc2", "space_group": "R-3m", "property": "plasma frequency and Fermi velocity", "method": {"name": "r²SCAN", "program": "The DFT code and BoltzTraP2 26.3.1", "known_error": "In our tests on 28 metals, its plasma frequencies missed the measured ones by 13% in the median and were mostly too high, most of all in the magnets Fe and FeSn, at 1.7 and 2.6 times the measured."}, "notes": ["BoltzTraP2 interpolated the bands from 540 irreducible k-points. The sums over the Fermi surface are at 300 K, without spin–orbit coupling. The plasma frequency is Drude's, unscreened. All electrons are taken to have one mean free path λ, which isn't calculated. Correlations that make electrons heavier are left out.", "These are the figures of the magnetic order that is given, and can change much with that order.", "The remaining notes are on the crystal's structure and ground state.", "A non-collinear magnetic order, of which none was calculated, may be lower.", "r²SCAN can give a metal moments that are too large, or that the real one lacks, and can choose the wrong order."], "caution": "The crystal's structure or ground state is in some doubt; see the notes after the results.", "structure": {"cell": {"a": 3.502, "c": 42.703}, "sites": [["Y", "3a", 0, 0, 0], ["Y", "6c", 0, 0, 0.2021], ["Sc", "6c", 0, 0, 0.3991]], "relaxed_in": "r²SCAN", "starting_structure": "a calculated one from the Alexandria database"}, "values": {"plasma_frequency_eV": 2.19, "rms_fermi_velocity_1e5_m_per_s": 2.24, "resistivity_times_mean_free_path_1e-16_ohm_m2": 24.6, "lowest_plasma_frequency_eV": 1.31, "highest_plasma_frequency_eV": 2.52, "resistivity_times_mean_free_path_along_best_axis_1e-16_ohm_m2": 18.8, "resistivity_times_mean_free_path_along_worst_axis_1e-16_ohm_m2": 64.1}, "ground_state": {"method": "r²SCAN", "program": "dft", "energy_above_hull_meV_per_atom": 88, "magnetic_order": "antiferromagnetic"}, "notes_on_the_results": {"notes": ["The plasma frequency is 2.52 eV in the ab plane and 1.31 along c, with a root mean square of 2.19. On their own k-mesh, these sums have 1.11 states per eV and atom at the Fermi level.", "The resistivity times λ is 18.8 × 10⁻¹⁶ Ω m² in the ab plane and 64.1 along c, with a harmonic mean of 24.6.", "The remaining notes are on the crystal's structure and ground state.", "Another structure of this formula, one from Alexandria in space group C2/c, lies 49 meV per atom below the crystal."]}, "run_times": {"this_property": ["r²SCAN single point with band energies, 7 runs (10 atoms, 400 k-points, spin-polarised): from 27 s (bands at 80 k-points) to 6.5 min (bands at 320 k-points) on 16 vCPUs, summing to 13 min.", "BoltzTraP2, band interpolation and Boltzmann transport, 4 runs (10 atoms, 24 bands): from 4 s (40 irreducible k-points) to 8 s (540 irreducible k-points) on 4 vCPUs (AMD EPYC), summing to 21 s.", "Together these used 3.5 vCPU-hours."]}}